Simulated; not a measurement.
{"formula": "Ba2CuOsO6", "space_group": "I4/mmm", "property": "relaxed structure and formation energy", "method": {"name": "r²SCAN+U (U = 3 eV on Cu)", "program": "dft", "known_error": "On oxides, oxysalts and halides of mono- and divalent Cu in our tests, each left out of the fit of its elements' energies, it missed measured formation enthalpies by 0.02 eV per atom on average. Its competing phases and elements may have used one too. Put on one zero, their energies agreed within 0.13 meV per atom in nine of ten, but about one magnetic run in fifty ended in another state."}, "notes": ["The values with spin–orbit coupling rest on a further run, with no atom moved and the spins started along c. All the others leave it out.", "The hull is built from a list of measured and predicted phases of these elements, in the same method. Most of those were relaxed by a learned potential and then loosely by DFT, which in a few left the potential's cell as it was.", "The energies of the metals with a U, and of O₂, F₂ and Cl₂, each have a shift that is fitted to measured formation enthalpies.", "The states at the Fermi level are averaged over about 0.1 eV.", "A label such as O1 counts that element's sites, in the structure's order.", "The formation energy is relative to bcc Ba, Cu's fitted energy, hcp Os and O₂'s fitted energy.", "The magnetic orders were compared without spin–orbit coupling, which is strong on Os, and can change which is lowest.", "r²SCAN+U can choose the wrong magnetic order, or give one to a crystal that really has none."], "caution": "Some of these results are doubtful; see the notes after them.", "values": {"formation_energy_eV_per_atom": -2.031, "energy_above_hull_meV_per_atom": 10, "band_gap_eV": 0.0, "states_at_fermi_level_per_eV_per_atom": 0.58, "unenhanced_sommerfeld_coefficient_mJ_per_K2_per_mol_of_atoms": 1.36, "density_g_per_cm3": 7.79, "volume_Å3_per_atom": 13.31, "magnetic_order": "ferromagnetic", "kind_of_order_is_decided_in_this_method": false, "net_moment_μB_per_formula_unit": 2.83, "formation_energy_with_spin_orbit_eV_per_atom": -2.038, "band_gap_with_spin_orbit_eV": 0.0, "states_at_fermi_level_with_spin_orbit_per_eV_per_atom": 0.51, "dimensions_of_bonding": 3, "is_polar": false, "nearest_neighbours_Å": {"Os–O": 1.9, "Cu–O": 2.0, "Ba–O": 2.8}, "neighbours": {"Ba": "12 O (4 at 2.80 and 8 at 2.91 Å) [BaO₁₂ cuboctahedron]", "Cu": "6 O (4 at 2.00 and 2 at 2.39 Å) [CuO₆ octahedron, uneven bonds]", "Os": "6 O (2 at 1.90 and 4 at 1.93 Å) [OsO₆ octahedron]", "O1": "1 Os at 1.90 Å, 1 Cu at 2.39 Å (Os–O–Cu 180°) and 4 Ba at 2.80 Å", "O2": "1 Os at 1.93 Å, 1 Cu at 2.00 Å (Os–O–Cu 180°) and 4 Ba at 2.91 Å"}, "shortest_distances_of_other_pairs_Å": {"Ba–Cu": 3.52, "Ba–Os": 3.52, "Ba–Ba": 3.94, "Cu–Os": 3.94}, "lowest_mixture_of_other_formulas": [{"formula": "Ba3Os2O9", "space_group": "R-3m", "share_of_atoms": 0.42, "formation_energy_eV_per_atom": -2.23, "structure_is_by_analogy": true}, {"formula": "Ba11Os4O24", "space_group": "I4_1/a", "share_of_atoms": 0.39, "formation_energy_eV_per_atom": -2.455, "structure_is_from": "the Materials Project"}, {"formula": "CuO", "space_group": "C2/c", "share_of_atoms": 0.16, "formation_energy_eV_per_atom": -0.813, "structure_is_from": "the Materials Project"}, {"formula": "Cu2O", "space_group": "Pn-3m", "share_of_atoms": 0.03, "formation_energy_eV_per_atom": -0.575, "structure_is_from": "the Materials Project"}], "energy_above_that_mixture_meV_per_atom": 10}, "structure": {"cell": {"a": 5.57, "c": 8.584}, "sites": [["Ba", "4d", 0, 0.5, 0.25], ["Cu", "2a", 0, 0, 0], ["Os", "2b", 0, 0, 0.5], ["O", "4e", 0, 0, 0.2782], ["O", "8h", 0.2543, 0.2543, 0]], "relaxed_in": "r²SCAN+U (U = 3 eV on Cu)", "before_relaxation": {"source": "a calculated one from the Materials Project", "space_group": "I4/m", "cell": {"a": 5.743, "c": 8.776}, "sites": [["Ba", "4d", 0, 0.5, 0.25], ["Cu", "2a", 0, 0, 0], ["Os", "2b", 0, 0, 0.5], ["O", "4e", 0, 0, 0.2784], ["O", "8h", 0.2457, 0.2787, 0]]}}, "notes_on_the_results": {"notes": ["DFT reaches this structure both by itself and after a learned potential has taken the relaxation's first steps. No distortion of lower symmetry was looked for, except any that an order of spins or orbitals brings, so the crystal may be unstable against one.", "The crystal's relaxation began in space group I4/m with 10 atoms in the primitive cell, and ended within 0.03 Å of the higher symmetry of space group I4/mmm.", "No other structure of this formula was found to lie lower.", "The magnetic order is undecided, since the lowest states are too close to rank with confidence.", "Occupations of the d shells' natural orbitals, out of 1 for each spin, with U = 3 eV on Cu: Cu, majority 1.00 × 3, 0.99 × 2 and minority 0.99 × 4, 0.35.", "The electrons with a U may settle in several states, and this is the lowest that a search found in this cell.", "The crystal comes out as a metal with its U, which suits insulators: a U favours moments, and an order of charges or orbitals that would open a gap can be missed."]}, "run_times": {"relaxation_and_ground_state": ["r²SCAN+U single point, 18 runs: from 8 s (10 atoms, 200 k-points, light settings) to 27 s (20 atoms, 100 k-points, spin-polarised, light settings) on 4 vCPUs (AMD EPYC), summing to 5.0 min.", "r²SCAN+U single point, 7 runs (spin-polarised): from 15 s (10 atoms, 9×9×9 k-mesh) to 44 s (40 atoms, 64 k-points, light settings) on 16 vCPUs (AMD EPYC), summing to 2.8 min.", "r²SCAN+U search for the lowest filling of the orbitals, 3 runs (10 atoms, 16 k-points, spin-polarised, light settings): 8 to 92 s each on 4 vCPUs (AMD EPYC), summing to 2.1 min.", "r²SCAN+U relaxation, 8 runs: from 16 s (10 atoms, 5×5×5 k-mesh, spin-polarised, 7 steps) to 3.0 min (40 atoms, 192 k-points, spin-polarised, 8 steps) on 16 vCPUs (AMD EPYC), summing to 9.0 min.", "r²SCAN+U single point with band energies, 2 runs (10 atoms, 9×9×9 k-mesh, spin-polarised): 13 s (bands at 18 k-points) and 16 s (bands at 153 k-points) on 16 vCPUs (AMD EPYC).", "r²SCAN+U single point with density of states (10 atoms, 128 k-points, 1,024-point k-mesh for the density of states, spin-polarised): 13 s on 16 vCPUs (AMD EPYC).", "r²SCAN+U+SOC single point with density of states (10 atoms, 128 k-points, 1,024-point k-mesh for the density of states): 50 s on 16 vCPUs (AMD EPYC).", "Together these used 4.0 vCPU-hours."]}}